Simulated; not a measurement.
{"formula": "CoRh6Pd", "space_group": "C2/m", "property": "electric field gradients and quadrupole couplings", "method": {"name": "r²SCAN", "program": "our DFT code", "known_error": "In our tests on 74 crystals, none a known magnet or with a U, 83 quadrupole couplings lay typically 10% from the measured ones, but small ones can be far off, and in four salts with nearly degenerate d orbitals Fe's Mössbauer splittings were mostly 1.6 to 3 times too large."}, "notes": ["The gradients are for atoms at rest. Vzz is the tensor's principal value of largest size. A coupling is the size of eQVzz/h, for the isotope's tabulated quadrupole moment Q (Stone, IAEA, INDC(NDS)-0833, 2021). A site's number counts its element's sites in the structure's order.", "The gradient at Pd is what is left of large parts that cancel. In our repeats of gradients over 0.3 × 10²¹ V/m² that passed our other checks, our DFT code's and VASP's sizes differed by over a quarter at 3 of 36 sites of Pd and 12 of 55 of Pt.", "The gradients are those of the magnetic state, whose order, uneven filling of the orbitals or slight distortion can give a site a gradient or an asymmetry that the structure's symmetry forbids. Where it makes a site's atoms differ, the largest is given. An NQR line leaves out the hyperfine field of that order, which would split it.", "The remaining notes are on the crystal's structure and ground state.", "r²SCAN puts the magnetic metals Cr, Fe and Co too low in energy beside many of their compounds, so one that has been made can seem unstable, most of all where that element is among its competing phases.", "r²SCAN can give a metal moments that are too large, or that the real one lacks, and can choose the wrong order."], "caution": "Some of these results are doubtful; see the notes after them.", "structure": {"cell": {"a": 8.473, "b": 3.794, "c": 7.575, "beta": 116.56}, "sites": [["Co", "2a", 0, 0, 0], ["Rh", "4i", 0.2465, 0, 0.3672], ["Rh", "4i", 0.2517, 0, 0.8808], ["Rh", "4i", 0.4976, 0, 0.7576], ["Pd", "2c", 0, 0, 0.5]], "relaxed_in": "r²SCAN", "starting_structure": "a calculated one from the Alexandria database"}, "values": {"sites": {"Co": {"Vzz_1e21_V_per_m2": 1.78, "asymmetry": 0.54, "Vzz_axis": "towards a neighbouring Rh", "isotope": "59Co", "quadrupole_coupling_size_MHz": 18.1, "highest_NQR_line_MHz": 3.76}, "Rh1": {"Vzz_1e21_V_per_m2": -0.37, "asymmetry": 0.81}, "Rh2": {"Vzz_1e21_V_per_m2": 0.88, "asymmetry": 0.7}, "Rh3": {"Vzz_1e21_V_per_m2": 1.2, "asymmetry": 0.15}, "Pd": {"Vzz_1e21_V_per_m2": 1.01, "asymmetry": 0.27, "isotope": "105Pd", "quadrupole_coupling_size_MHz": 16.1, "highest_NQR_line_MHz": 4.77}}}, "ground_state": {"method": "r²SCAN", "program": "our DFT code", "energy_above_hull_meV_per_atom": 53, "magnetic_order": "antiferromagnetic", "kind_of_order_is_decided_in_this_method": false}, "notes_on_the_results": {"notes": ["At Co, a coarser mesh of k-points changes the gradient by 7%.", "By Löwdin's projections, Co's d orbitals hold 7.54 electrons, and dxy + dx²−y² − (dxz + dyz)/2 − dz² is +0.08, with z along the axis of Vzz. These counts move charge from anions to cations, so they compare only between sites with like neighbours, and to about 0.03 electron. A positive imbalance makes Vzz more positive, but uneven p orbitals, which aren't counted, often outweigh it.", "At Rh1, Rh2, Rh3 and Pd, a coarser mesh of k-points may change the gradient by up to a quarter, or by 0.04 × 10²¹ V/m² where it is small.", "Where the asymmetry is near 1, Vzz's sign and axis say little.", "The remaining notes are on the crystal's structure and ground state.", "The magnetic order is undecided, since the lowest states are too close to rank with confidence."]}, "run_times": {"this_property": ["Our DFT code, r²SCAN single point with electric field gradients, 2 runs (16 atoms, spin-polarised): 62 s (432 k-points) and 2.8 min (960 k-points) on 16 vCPUs (AMD EPYC).", "Our DFT code, r²SCAN single point (16 atoms, 507 k-points, spin-polarised): 1.9 min on 16 vCPUs (AMD EPYC).", "Together these used 91 vCPU-minutes."]}}